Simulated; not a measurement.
{"material": "amorphous SiO₂/largely crystalline HfO₂ with an oxide layer of 75% Li and 25% Y", "family": "dipole layers between amorphous silica and largely crystalline hafnia", "design": {"dopant": "Y", "codopant": "Li", "share": 75}, "added_cations_1e14_per_cm2": {"Li": 5.44, "Y": 1.81}, "method": "Learned potentials made this structure. NEP89 quenched the two films, and PET-MAD relaxed them, and then, with every mass set to 25 u, melted the middle of the stack at 5000 K, held it at 3200 K for 4.5 ps, cooled it to 1400 K in 9 ps and then to 100 K, and relaxed it. r²SCAN at 500 eV (PAW, Γ point, dipole correction) then relaxed it for up to 12 steps, towards 0.12 eV/Å. Atoms tagged 0 stayed where the potentials put them, and those tagged 2 moved as one body. The undoped stacks' and crystalline oxides' values were calculated beforehand in the DFT code, with the same PAW files. A threshold shift is the vacuum step of a blank, which is the same stack with a layer of HfO₂, less this stack's.", "check_against_measurements": "This method missed its check: for six elements, differences between mean shifts were 0.32 V off, where 0.25 was allowed and predicting no change gives 0.44. That supports a large change's direction, and not its size. The other quantities are unchecked. No measured shift was compared for Li. Measured with Y alone, in other stacks: −0.14 V for 0.1 nm of its oxide, and −0.22 V for 0.7 nm (Zheng et al., IEEE Transactions on Electron Devices, 2022).", "limits": "There is no silicon channel, gate metal or fixed charge, and the layer was put at the interface by hand. The potentials have no explicit long-range electrostatics. PET-MAD's energies favour large dipoles more than r²SCAN's do, so it probably exaggerates differences between layers. The slab's free faces can set its gap. The melt's height is fixed by an assumed volume for each oxide, which the added thickness mostly repeats.", "note": "This is one small glass. Its step scatters from glass to glass by 0.6 to 1.2 V, depending on the layer, so only the mean of many is a prediction. A state's shares are as the DFT code divides it among the atoms, and another division would give other shares.", "zero_of_the_shifts": "The blank only adds HfO₂ to HfO₂, which should shift nothing, yet its vacuum step lies 0.26 ± 0.05 V from that of the stack with no layer, for an unknown cause. So the zero of these shifts is unsure by about that much, and those from the blank were mostly more negative than the measured ones.", "threshold_shift_of_all_cells_V": {"mean": -0.751, "standard_error": 0.082, "cells": 127, "mean_from_the_stack_with_no_layer": -0.49}, "r2SCAN": {"vacuum_step_hafnia_less_silica_eV": -1.115, "slab_gap_eV": 4.151, "highest_filled_state_shares": {"Si": 0.0, "O": 0.95, "Hf": 0.05, "Li": 0.0, "Y": 0.0}, "lowest_empty_state_shares": {"Si": 0.0, "O": 0.48, "Hf": 0.5, "Li": 0.02, "Y": 0.0}, "threshold_shift_V": -0.579, "largest_force_left_eV_per_angstrom": 0.071, "dopants": {"Li": {"effective_coordination_number": 3.32, "oxygen_bond_angstrom": 1.977, "share_of_its_oxygens_on_Si": 0.56, "share_of_its_oxygens_on_Hf": 0.56}, "Y": {"effective_coordination_number": 5.32, "oxygen_bond_angstrom": 2.248, "share_of_its_oxygens_on_Si": 0.7, "share_of_its_oxygens_on_Hf": 0.7}}, "Si_O_Si_bridges": 40, "oxygens_on_one_Si": 16, "O_O_bonds": 0}, "structure_from_the_learned_potentials": {"cell_angstrom": [10.5, 10.5, 28.0], "elements": "Si O O O O O Si O O O O O Si Si O Si O O O Si O O O Si O Si Si Si O O Si Si O Si Si Si O O O Si Si O Si O O Si O O O O O Si O Si O O O O Si O Si O Si O O O O O O O O O O O O O O O Hf Hf O O O O O Hf Hf Hf Hf O O O O O O O Hf O Hf Hf O Hf O Hf Hf O O O O O Hf O O O O O O Hf O O O Hf O O Hf Hf O Hf O O Hf O Hf Hf O Hf O O O O O O Hf Hf Li Li Y O Y O O Li Li O Li O O Li", "tags": "11011111001111111000010010000111011000100000100000101010101000101110011111122212122121211121221121222221222111211212211212111112221221221112221111111111111111", "positions_angstrom": [[0.826, 1.582, 14.008], [5.129, 5.995, 13.572], [5.498, 1.942, 7.821], [5.258, 8.068, 11.995], [2.299, 5.236, 15.496], [3.683, 7.495, 10.004], [2.437, 6.661, 9.453], [0.146, 7.807, 13.906], [8.62, 5.064, 6.721], [3.021, 6.167, 8.027], [3.413, 1.05, 12.299], [10.266, 2.342, 14.935], [4.862, 8.457, 10.468], [7.388, 4.155, 16.605], [7.28, 5.19, 11.916], [4.322, 7.326, 13.117], [8.235, 5.744, 9.355], [2.45, 4.68, 5.818], [6.457, 4.384, 8.05], [3.416, 8.642, 6.282], [3.221, 0.674, 7.461], [9.492, 4.066, 11.105], [1.993, 8.897, 7.078], [6.089, 3.212, 6.999], [9.391, 6.664, 11.669], [8.752, 9.887, 7.343], [2.376, 6.126, 6.512], [6.188, 8.374, 7.833], [5.011, 3.895, 5.995], [3.814, 1.855, 9.959], [2.282, 5.423, 12.116], [4.531, 0.886, 11.093], [9.232, 0.253, 6.044], [9.732, 2.523, 11.627], [10.162, 6.511, 13.108], [0.744, 7.982, 7.605], [3.233, 3.182, 7.814], [9.786, 8.64, 7.516], [1.107, 7.555, 9.141], [7.53, 5.58, 7.837], [8.826, 3.444, 6.622], [0.48, 1.343, 7.661], [0.002, 1.269, 6.102], [3.533, 9.895, 5.252], [2.044, 5.478, 10.494], [3.462, 3.5, 6.214], [7.404, 2.807, 6.151], [4.726, 8.61, 7.215], [8.807, 0.345, 8.662], [3.287, 2.171, 5.308], [9.185, 5.643, 14.11], [3.953, 1.818, 8.363], [0.857, 5.404, 12.929], [2.821, 0.724, 5.855], [3.108, 4.152, 12.587], [9.991, 2.781, 5.694], [5.975, 1.253, 11.554], [9.069, 2.975, 8.164], [8.561, 5.406, 10.931], [6.768, 6.92, 7.415], [9.789, 1.638, 8.721], [0.836, 6.633, 6.674], [3.717, 1.34, 13.861], [7.237, 9.408, 7.169], [4.288, 9.946, 10.428], [10.231, 1.787, 10.244], [8.794, 5.408, 19.162], [3.229, 7.18, 5.601], [1.272, 0.677, 5.34], [8.486, 1.979, 12.449], [4.982, 2.38, 14.062], [6.126, 8.406, 9.455], [4.489, 0.41, 17.222], [9.14, 8.924, 19.16], [9.558, 9.792, 16.444], [10.095, 5.447, 22.699], [2.038, 5.453, 22.738], [7.606, 3.705, 20.93], [0.587, 8.973, 15.497], [0.89, 0.197, 22.319], [0.749, 5.706, 18.901], [10.132, 3.697, 20.742], [2.039, 8.946, 22.738], [4.235, 0.167, 14.795], [4.839, 5.459, 22.68], [10.164, 3.953, 18.616], [3.47, 8.952, 21.204], [4.691, 3.485, 18.474], [7.586, 8.943, 16.164], [3.69, 9.306, 19.067], [4.841, 1.958, 22.682], [8.954, 2.163, 19.063], [10.132, 7.199, 20.742], [4.88, 7.204, 20.722], [6.512, 4.359, 17.955], [3.311, 2.009, 19.084], [8.723, 5.455, 21.226], [7.455, 0.034, 17.744], [8.722, 1.955, 21.226], [0.89, 7.2, 22.321], [7.608, 7.207, 20.931], [6.13, 0.207, 22.314], [4.839, 8.956, 22.678], [2.593, 0.323, 18.291], [0.891, 3.698, 22.321], [2.352, 0.199, 20.92], [4.879, 3.702, 20.726], [2.92, 6.861, 12.482], [0.633, 2.278, 12.499], [7.066, 0.207, 14.973], [6.132, 3.706, 22.313], [1.108, 3.868, 17.28], [3.618, 5.202, 18.888], [7.279, 5.456, 22.743], [6.69, 4.997, 15.39], [2.354, 3.702, 20.924], [10.095, 8.955, 22.698], [4.062, 8.88, 16.216], [3.989, 8.167, 14.409], [2.041, 1.948, 22.738], [5.961, 1.89, 18.858], [6.132, 7.206, 22.311], [0.683, 7.311, 16.911], [2.209, 9.669, 16.545], [2.176, 5.823, 17.451], [9.723, 7.096, 18.448], [3.592, 7.187, 17.09], [3.471, 1.951, 21.206], [7.282, 1.958, 22.748], [7.604, 0.208, 20.932], [5.716, 1.424, 15.802], [7.279, 8.958, 22.744], [3.47, 5.454, 21.206], [5.715, 10.448, 18.757], [2.351, 7.202, 20.919], [8.722, 8.957, 21.225], [4.481, 3.132, 16.54], [2.364, 2.085, 14.414], [0.736, 0.812, 18.132], [4.878, 0.205, 20.725], [10.099, 1.948, 22.695], [10.13, 0.195, 20.739], [9.397, 0.258, 18.415], [7.182, 6.1, 13.823], [8.496, 1.652, 14.878], [2.389, 2.637, 11.599], [0.231, 4.385, 15.31], [9.013, 4.347, 16.837], [4.085, 4.365, 14.693], [5.835, 8.723, 17.21], [7.306, 2.621, 16.062], [7.323, 3.126, 19.1], [6.863, 2.879, 11.924], [0.768, 10.497, 14.15], [4.715, 7.016, 18.666], [8.386, 7.348, 17.025], [7.272, 7.921, 14.441], [7.232, 0.534, 12.772]]}, "structure_after_r2SCAN": {"cell_angstrom": [10.5, 10.5, 28.0], "elements": "Si O O O O O Si O O O O O Si Si O Si O O O Si O O O Si O Si Si Si O O Si Si O Si Si Si O O O Si Si O Si O O Si O O O O O Si O Si O O O O Si O Si O Si O O O O O O O O O O O O O O O Hf Hf O O O O O Hf Hf Hf Hf O O O O O O O Hf O Hf Hf O Hf O Hf Hf O O O O O Hf O O O O O O Hf O O O Hf O O Hf Hf O Hf O O Hf O Hf Hf O Hf O O O O O O Hf Hf Li Li Y O Y O O Li Li O Li O O Li", "tags": "11011111001111111000010010000111011000100000100000101010101000101110011111122212122121211121221121222221222111211212211212111112221221221112221111111111111111", "positions_angstrom": [[1.005, 1.783, 13.909], [5.166, 6.327, 13.569], [5.498, 1.942, 7.821], [5.174, 8.342, 11.964], [2.444, 5.474, 15.368], [3.649, 7.644, 9.946], [2.452, 6.718, 9.434], [0.239, 8.002, 13.774], [8.62, 5.064, 6.721], [3.021, 6.167, 8.027], [3.553, 1.146, 12.252], [10.454, 2.547, 14.843], [4.84, 8.595, 10.402], [7.53, 4.453, 16.45], [7.331, 5.365, 11.871], [4.259, 7.58, 13.09], [8.261, 5.796, 9.317], [2.45, 4.68, 5.818], [6.457, 4.384, 8.05], [3.416, 8.642, 6.282], [3.221, 0.674, 7.461], [9.547, 4.178, 11.058], [1.993, 8.897, 7.078], [6.089, 3.212, 6.999], [9.473, 6.792, 11.564], [8.752, 9.887, 7.343], [2.376, 6.126, 6.512], [6.188, 8.374, 7.833], [5.011, 3.895, 5.995], [3.863, 1.991, 9.956], [2.336, 5.542, 12.088], [4.639, 0.993, 11.027], [9.232, 0.253, 6.044], [9.823, 2.653, 11.598], [10.23, 6.696, 13.016], [0.744, 7.982, 7.605], [3.233, 3.182, 7.814], [9.786, 8.64, 7.516], [1.094, 7.567, 9.138], [7.53, 5.58, 7.837], [8.826, 3.444, 6.622], [0.48, 1.343, 7.661], [0.002, 1.269, 6.102], [3.533, 9.895, 5.252], [2.1, 5.527, 10.471], [3.462, 3.5, 6.214], [7.404, 2.807, 6.151], [4.726, 8.61, 7.215], [8.807, 0.345, 8.662], [3.287, 2.171, 5.308], [9.23, 5.878, 14.027], [3.953, 1.818, 8.363], [0.901, 5.537, 12.888], [2.821, 0.724, 5.855], [3.209, 4.303, 12.55], [9.991, 2.781, 5.694], [6.096, 1.338, 11.471], [9.069, 2.975, 8.164], [8.621, 5.518, 10.888], [6.768, 6.92, 7.415], [9.789, 1.638, 8.721], [0.836, 6.633, 6.674], [3.912, 1.53, 13.78], [7.237, 9.408, 7.169], [4.367, 10.115, 10.238], [10.227, 1.829, 10.24], [8.911, 5.751, 19.001], [3.229, 7.18, 5.601], [1.272, 0.677, 5.34], [8.607, 2.135, 12.489], [5.157, 2.599, 13.932], [6.135, 8.414, 9.451], [4.612, 0.731, 17.112], [9.226, 9.268, 18.98], [9.718, 10.057, 16.269], [10.219, 5.785, 22.539], [2.162, 5.791, 22.578], [7.73, 4.043, 20.77], [0.744, 9.206, 15.346], [1.014, 0.535, 22.159], [0.868, 6.018, 18.757], [10.256, 4.035, 20.581], [2.163, 9.284, 22.578], [4.484, 0.372, 14.702], [4.963, 5.797, 22.52], [10.271, 4.272, 18.47], [3.594, 9.29, 21.043], [4.832, 3.804, 18.331], [7.729, 9.23, 15.987], [3.819, 9.613, 18.91], [4.965, 2.296, 22.521], [9.072, 2.483, 18.897], [10.256, 7.537, 20.582], [5.004, 7.542, 20.561], [6.666, 4.636, 17.808], [3.435, 2.348, 18.932], [8.847, 5.792, 21.066], [7.552, 0.437, 17.492], [8.846, 2.293, 21.066], [1.014, 7.537, 22.16], [7.732, 7.544, 20.77], [6.254, 0.545, 22.153], [4.963, 9.294, 22.517], [2.717, 0.653, 18.161], [1.015, 4.036, 22.16], [2.476, 0.537, 20.76], [5.003, 4.04, 20.565], [2.926, 7.004, 12.407], [0.776, 2.473, 12.4], [7.259, 0.488, 14.78], [6.256, 4.044, 22.153], [1.23, 4.161, 17.158], [3.743, 5.511, 18.735], [7.403, 5.794, 22.583], [6.774, 5.307, 15.283], [2.478, 4.04, 20.763], [10.219, 9.293, 22.538], [4.161, 9.181, 16.114], [3.792, 8.451, 14.322], [2.165, 2.286, 22.578], [6.089, 2.202, 18.744], [6.256, 7.544, 22.15], [0.82, 7.602, 16.766], [2.32, 9.978, 16.437], [2.289, 6.117, 17.305], [9.844, 7.42, 18.289], [3.707, 7.485, 16.974], [3.595, 2.289, 21.046], [7.406, 2.296, 22.588], [7.728, 0.546, 20.771], [5.95, 1.667, 15.711], [7.403, 9.296, 22.584], [3.594, 5.792, 21.046], [5.857, 10.773, 18.618], [2.475, 7.54, 20.758], [8.846, 9.295, 21.064], [4.662, 3.376, 16.411], [2.546, 2.25, 14.335], [0.855, 1.139, 17.992], [5.002, 0.543, 20.564], [10.223, 2.286, 22.534], [10.254, 0.533, 20.579], [9.512, 0.587, 18.205], [7.24, 6.383, 13.709], [8.644, 1.955, 14.58], [2.554, 2.782, 11.472], [0.361, 4.613, 15.178], [9.148, 4.654, 16.688], [4.226, 4.573, 14.603], [5.979, 9.054, 17.032], [7.484, 2.94, 15.847], [7.451, 3.429, 18.956], [6.915, 2.972, 11.996], [0.93, 10.697, 13.983], [4.782, 7.372, 18.55], [8.523, 7.641, 16.853], [7.382, 8.223, 14.269], [7.346, 0.604, 12.755]]}, "run_times": ["melt and quench of 2 cells with the learned potential PET-MAD, 64 runs (158 atoms): 1,985 to 5,179 s each on 4 vCPUs (AMD EPYC, Intel Xeon).", "r²SCAN relaxation, 127 runs (158 atoms): 90 to 595 s each on 16 vCPUs (AMD EPYC, Intel Xeon).", "HSE06 single point, 4 runs (158 atoms): 403 to 1,016 s each on 16 vCPUs (AMD EPYC, Intel Xeon)."]}